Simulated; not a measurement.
{"formula": "BaBi(PO4)2", "space_group": "P-3", "property": "Bader charges", "method": {"name": "r²SCAN, with Bader's analysis of the density", "program": "our DFT code", "known_error": "In our tests on over 100 crystals, our DFT code's and VASP's mean charges of an element differed by 0.01 e in the median, and by about 0.3 e at most, in perchlorates, where our DFT code's match a calculation with all the electrons."}, "notes": ["Sites are numbered by element in the order of the structure's list, and are given only where an element's atoms differ by 0.05 e or more.", "A Bader charge is not an oxidation state: in a salt it's usually smaller, and in an alloy it also counts how the atoms share the space.", "Our own script averages the atoms' charges, and gives any maximum of the density on a bond between two like atoms of a non-metal or metalloid to those atoms.", "The values leave out spin–orbit coupling.", "The remaining notes are on the crystal's structure and ground state.", "r²SCAN can choose the wrong magnetic order, or give one to a crystal that really has none."], "caution": "The crystal's structure or ground state is in some doubt; see the notes after the results.", "structure": {"cell": {"a": 5.018, "c": 8.074}, "sites": [["Ba", "1a", 0, 0, 0], ["Bi", "1b", 0, 0, 0.5], ["P", "2d", "1/3", "2/3", 0.2559], ["O", "2d", "1/3", "2/3", 0.0682], ["O", "6g", 0.056, 0.3611, 0.3176]], "relaxed_in": "r²SCAN", "starting_structure": "a calculated one from the Alexandria database"}, "values": {"mean_charges_e": {"Ba": 1.72, "Bi": 2.34, "P": 3.86, "O": -1.47}, "charges_of_unlike_sites_e": {"O1": -1.52, "O2": -1.45}, "mean_basin_volumes_Å3": {"Ba": 24.7, "Bi": 15.7, "P": 2.9, "O": 16.2}}, "ground_state": {"method": "r²SCAN", "program": "our DFT code", "energy_above_hull_meV_per_atom": 92, "magnetic_order": "ferromagnetic", "kind_of_order_is_decided_in_this_method": false}, "notes_on_the_results": {"notes": ["The remaining notes are on the crystal's structure and ground state.", "The magnetic order is undecided, since a rougher run with opposed spins, which are slight within the atomic spheres, ended near or below parallel spins and wasn't followed up.", "In r²SCAN, a gap as narrow as this crystal's is often half the real one, or less.", "By the formula's charges, its Bi has a partly filled s shell, so in the real crystal those ions may split into two valences, and have no moments. In our tests the lowest forms of BaBiO₃, SrBiO₃ and BiO₂ had two Bi sites and no moments."]}, "run_times": {"this_property": ["Our DFT code, r²SCAN single point with Bader charges (12 atoms, 288 k-points, spin-polarised): 17 s on 16 vCPUs (AMD EPYC)."]}}